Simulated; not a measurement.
{"formula": "Ti6NiAl2", "space_group": "P-62m", "property": "relaxed structure and formation energy", "method": {"name": "r²SCAN", "program": "dft", "known_error": "On alloys and other crystals with few anions or none in our tests, it missed measured formation enthalpies by 0.05 eV per atom and volumes by 1.5% on average. Its competing phases and elements may have used any of our builds. Put on one zero, their energies agreed within 0.13 meV per atom in nine of ten, but about one magnetic run in fifty ended in another state."}, "notes": ["A learned potential took the relaxation's first steps, and DFT finished it. No distortion of lower symmetry was looked for, except any that an order of spins or orbitals brings, so the crystal may be unstable against one.", "The hull is built from a list of measured and predicted phases of these elements, in the same method. Most of those were relaxed by a learned potential and then loosely by DFT, which in a few left the potential's cell as it was.", "In our tests the cohesive energies of 22 transition metals missed by 0.4 eV per atom on average, and a compound carries its elements' errors in proportion.", "The states at the Fermi level are averaged over about 0.1 eV.", "A label such as Ti1 counts that element's sites, in the structure's order.", "The formation energy is relative to ω-Ti (lower in r²SCAN than its usual form), ferromagnetic fcc Ni and fcc Al.", "Our list of phases has no other structure of this formula, so none was compared."], "values": {"formation_energy_eV_per_atom": -0.314, "energy_above_hull_meV_per_atom": 33, "cohesive_energy_eV_per_atom": 4.75, "band_gap_eV": 0.0, "states_at_fermi_level_per_eV_per_atom": 0.96, "unenhanced_sommerfeld_coefficient_mJ_per_K2_per_mol_of_atoms": 2.26, "density_g_per_cm3": 4.57, "volume_Å3_per_atom": 16.14, "magnetic_order": "none", "dimensions_of_bonding": 3, "is_polar": false, "nearest_neighbours_Å": {"Ti–Ni": 2.44, "Ti–Al": 2.74}, "neighbours": {"Ti1": "4 Al at 2.74 Å, 1 Ni at 2.92 Å and 8 Ti (4 at 2.99, 2 at 3.00 and 2 at 3.07 Å)", "Ti2": "2 Ni at 2.44 Å (78° apart), 2 Al at 2.79 Å and 10 Ti at 2.99 to 3.29 Å", "Ni": "9 Ti (6 at 2.44 and 3 at 2.92 Å)", "Al": "9 Ti (6 at 2.74 and 3 at 2.79 Å) and 2 Al at 3.07 Å"}, "shortest_distances_of_other_pairs_Å": {"Ni–Ni": 3.07}, "lowest_mixture_of_other_formulas": [{"formula": "Ti3Al", "space_group": "P6_3/mmc", "share_of_atoms": 0.741, "formation_energy_eV_per_atom": -0.296, "structure_is_from": "the Materials Project"}, {"formula": "Ti2Ni2Al", "space_group": "P4_2/mnm", "share_of_atoms": 0.185, "formation_energy_eV_per_atom": -0.53, "structure_is_by_analogy": true}, {"formula": "TiNi", "space_group": "Cmcm", "share_of_atoms": 0.074, "formation_energy_eV_per_atom": -0.4, "structure_is_from": "the Materials Project"}], "energy_above_that_mixture_meV_per_atom": 33}, "structure": {"cell": {"a": 7.395, "c": 3.067}, "sites": [["Ti", "3f", 0.3942, 0, 0], ["Ti", "3g", 0.7429, 0, 0.5], ["Ni", "1a", 0, 0, 0], ["Al", "2d", "1/3", "2/3", 0.5]], "relaxed_in": "r²SCAN", "before_relaxation": {"source": "a calculated one from the Alexandria database", "space_group": "P-62m", "cell": {"a": 7.424, "c": 3.073}, "sites": [["Ti", "3f", 0.3937, 0, 0], ["Ti", "3g", 0.74, 0, 0.5], ["Ni", "1a", 0, 0, 0], ["Al", "2d", "1/3", "2/3", 0.5]]}}, "notes_on_the_results": {"notes": ["The relaxed crystal is itself among the listed phases, one built by analogy with a form of Hf₆NiAl₂.", "No lower state came from starting with parallel or opposed spins."]}, "run_times": {"relaxation_and_ground_state": ["The learned potential PET-OMat, first guess at the structure, which DFT may not use (9 atoms): 8 s on 4 vCPUs (AMD EPYC).", "r²SCAN single point, 15 runs (9 atoms): from 8 s (351 k-points, light settings) to 38 s (351 k-points, spin-polarised, light settings) on 4 vCPUs (AMD EPYC), summing to 5.3 min.", "r²SCAN single point, 3 runs (18 atoms, spin-polarised, light settings): from 23 s to 39 s (both of those: 189 k-points) on 16 vCPUs (AMD EPYC), summing to 1.7 min.", "r²SCAN relaxation (9 atoms, 300 k-points, 6 steps): 19 s on 4 vCPUs (AMD EPYC).", "r²SCAN single point with band energies (9 atoms, 351 k-points, bands at 152 k-points): 9 s on 16 vCPUs (AMD EPYC).", "Together these used 52 vCPU-minutes."]}}